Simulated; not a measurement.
{"formula": "Y3Pd3InAl2", "space_group": "Amm2", "property": "electric field gradients and quadrupole couplings", "method": {"name": "r²SCAN", "program": "our DFT code", "known_error": "In our tests on 74 crystals, 83 quadrupole couplings of various elements lay typically 10% from the measured ones, and within 25% four times in five, though small ones can be far off."}, "notes": ["The gradients are for atoms at rest. Vzz is the tensor's principal value of largest size. A coupling is the size of eQVzz/h, for the isotope's tabulated quadrupole moment Q (Stone, IAEA, INDC(NDS)-0833, 2021). A site's number counts its element's sites in the structure's order.", "Spin–orbit coupling is left out, which can move the gradients at and beside In. In our tests it moved some heavy elements' by next to nothing, and Bi's in Bi₂Se₃ by over half."], "caution": "Some of these results are doubtful; see the notes after them.", "values": {"sites": {"Y1": {"Vzz_1e21_V_per_m2": 1.09, "asymmetry": 0.47}, "Y2": {"Vzz_1e21_V_per_m2": -2.76, "asymmetry": 0.69}, "Pd1": {"Vzz_1e21_V_per_m2": -2.9, "asymmetry": 0.66, "isotope": "105Pd", "quadrupole_coupling_size_MHz": 46.3, "highest_NQR_line_MHz": 13.0}, "Pd2": {"Vzz_1e21_V_per_m2": 14.2, "asymmetry": 0.2, "isotope": "105Pd", "quadrupole_coupling_size_MHz": 227, "highest_NQR_line_MHz": 67.5}, "In": {"Vzz_1e21_V_per_m2": -2.86, "asymmetry": 0.6, "isotope": "115In", "quadrupole_coupling_size_MHz": 53.4, "highest_NQR_line_MHz": 8.63}, "Al": {"Vzz_1e21_V_per_m2": 0.41, "asymmetry": 0.68, "Vzz_axis": "towards a neighbouring Pd", "isotope": "27Al", "quadrupole_coupling_size_MHz": 1.45, "highest_NQR_line_MHz": 0.405}}}, "structure": {"cell": {"a": 3.949, "b": 12.589, "c": 7.431}, "sites": [["Y", "2a", 0, 0, 0], ["Y", "4d", 0, 0.2087, 0.3821], ["Pd", "2a", 0, 0, 0.6106], ["Pd", "4e", 0.5, 0.1713, 0.082], ["In", "2b", 0.5, 0, 0.3436], ["Al", "4e", 0.5, 0.1208, 0.7114]], "relaxed_in": "r²SCAN", "starting_structure": "a calculated one, made by putting other elements into a structure from the Materials Project or the Crystallography Open Database and relaxing it with the learned potential PET-OMat"}, "ground_state": {"method": "r²SCAN", "program": "our DFT code", "energy_above_hull_meV_per_atom": 12, "magnetic_order": "none"}, "notes_on_the_results": {"notes": ["By Löwdin's projections, Al's p orbital along the axis of Vzz holds 0.78 electrons, and the two across it 0.81 each on average. These counts move charge from anions to cations, so they compare only between sites with like neighbours, and to about 0.03 electron. In our tests an imbalance of under 0.2 electron followed the gradient poorly.", "The gradient at Pd1 and Pd2 is what is left of large parts that cancel. In our repeats of gradients over 0.3 × 10²¹ V/m² that passed our other checks, our DFT code's and VASP's sizes differed by over a quarter at 3 of 36 sites of Pd and 12 of 55 of Pt.", "At Y1, Y2, Pd1, Pd2 and In, a coarser mesh of k-points may change the gradient by up to a quarter, or by 0.04 × 10²¹ V/m² where it is small."]}, "run_times": {"this_property": ["Our DFT code, r²SCAN single point with electric field gradients, 2 runs (9 atoms): 17 s (1,056 k-points) and 28 s (2,112 k-points) on 16 vCPUs (AMD EPYC).", "Our DFT code, r²SCAN single point (9 atoms, 480 k-points): 39 s on 4 vCPUs (AMD EPYC).", "Together these used 15 vCPU-minutes."]}}